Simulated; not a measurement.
{"material": "amorphous Ta₃₅La₃₄Hf₃₁ oxide", "nominal_atomic_percent": {"Hf": 10.32, "La": 11.31, "O": 66.72, "Ta": 11.65}, "how_its_cells_were_made": "The learned potential PET-MAD-S 1.6 cooled 6 melts of about 99 atoms (starting temperature 4400 to 4500 K) at 96 to 99 K/ps, with its pressure corrected to DFT's, to 45% of their starting temperature, and then to 300 K in a few ps. VASP, in r²SCAN+rVV10 without spin, then relaxed each glass's atoms and volume at 0 K. Springs kept the hot anions from pairing. So fast a quench leaves more disorder than a real glass has, and the composition may really crystallise or unmix.", "cell": "Number 1 of 6. One cell's values scatter about the glass's.", "atoms_in_the_cell": {"Hf": 10, "La": 11, "O": 64, "Ta": 11}, "structure": {"method": "A learned potential's quench, last relaxed in r²SCAN+rVV10 by our DFT code.", "cubic_cell_side_angstrom": 11.108, "positions_angstrom": {"Hf": [[4.56, 3.8, 1.82], [8.34, 9.25, 1.86], [9.07, 7.0, 10.17], [11.0, 5.33, 5.19], [2.48, 2.17, 10.46], [6.46, 10.86, 7.37], [2.15, 2.57, 3.77], [3.18, 11.08, 5.29], [10.13, 1.58, 9.75], [0.41, 5.09, 1.58]], "La": [[8.01, 5.25, 2.2], [3.13, 7.5, 0.24], [0.67, 2.33, 6.83], [0.26, 10.04, 0.48], [8.19, 3.23, 7.59], [8.1, 7.32, 6.65], [4.44, 2.6, 7.44], [2.86, 10.41, 8.55], [10.15, 10.19, 7.52], [6.16, 1.75, 10.53], [0.43, 8.68, 4.34]], "O": [[4.05, 5.71, 1.54], [3.79, 2.08, 2.65], [8.17, 5.58, 8.41], [9.18, 8.6, 0.16], [4.18, 7.66, 3.08], [5.75, 6.26, 7.15], [0.83, 8.68, 6.87], [0.28, 2.19, 3.11], [4.99, 0.29, 1.01], [2.18, 0.82, 0.73], [5.28, 9.04, 7.81], [3.93, 6.36, 5.38], [3.88, 1.25, 9.33], [1.45, 6.34, 9.98], [9.89, 4.01, 6.13], [2.55, 9.51, 1.54], [10.08, 7.18, 5.43], [7.33, 7.8, 9.17], [8.68, 2.14, 3.72], [7.19, 7.72, 2.71], [1.56, 6.57, 4.48], [2.13, 0.36, 3.6], [5.9, 8.2, 5.28], [1.32, 3.86, 5.16], [2.98, 7.48, 8.01], [10.42, 5.27, 3.25], [8.01, 9.58, 6.98], [10.26, 5.99, 0.32], [1.63, 6.67, 1.95], [1.29, 8.94, 9.67], [6.45, 1.63, 8.07], [10.14, 7.67, 8.58], [10.0, 10.72, 9.73], [6.55, 9.13, 0.68], [3.27, 9.06, 5.8], [6.07, 3.68, 6.14], [7.47, 5.83, 10.96], [10.6, 3.58, 8.9], [4.56, 0.23, 6.76], [6.49, 3.63, 1.66], [9.88, 10.72, 4.97], [5.1, 6.98, 10.0], [7.2, 10.07, 3.56], [9.79, 1.39, 7.65], [2.37, 3.58, 8.57], [1.22, 3.84, 11.07], [9.63, 3.64, 1.39], [10.69, 1.24, 0.58], [1.12, 1.24, 9.2], [3.11, 2.04, 5.49], [4.13, 9.38, 10.24], [8.83, 0.19, 2.12], [2.21, 4.31, 2.66], [5.85, 4.06, 9.09], [4.52, 4.62, 3.85], [7.24, 5.73, 4.62], [1.59, 0.11, 6.53], [6.64, 10.61, 9.42], [4.11, 3.13, 0.03], [0.73, 5.7, 7.57], [4.52, 10.31, 3.61], [7.26, 0.76, 5.72], [10.23, 8.98, 2.51], [8.33, 2.33, 9.96]], "Ta": [[1.0, 4.63, 9.25], [3.06, 6.07, 3.38], [5.64, 5.26, 5.34], [4.28, 7.8, 6.73], [8.34, 0.36, 4.29], [0.97, 7.54, 8.31], [5.71, 8.72, 3.55], [5.96, 8.97, 10.04], [6.44, 5.79, 9.34], [9.86, 1.99, 2.14], [3.48, 0.04, 1.98]]}}, "density": {"method": "The volume that VASP's r²SCAN+rVV10 gave after the learned potential's quench.", "known_error": "It was 4% from the measured density (root mean square) in 45 oxide glasses and dense films.", "g_per_cm3": 7.67}, "thermal_conductivity": {"method": "Calculated by the harmonic theory of Allen and Feldman, in r²SCAN+rVV10 without spin, by our plane-wave PAW DFT code. That relaxed the cell's atoms again at its volume, to 0.003 eV/Å, and found its force constants by perturbation theory, at 500 eV and Γ. They were interpolated to 4×4×4 wavevectors, with the long-ranged forces of the Born charges. A mode's diffusivity sums its couplings to the others by the heat flux, and we gave that sum's delta function a Gaussian's standard deviation of 1 meV, which is four spacings of the lower half of the modes. The modes have Bose–Einstein statistics, and the structure is frozen at every temperature. Anharmonicity, the long free paths of sound waves, any electrons' heat and a film's interfaces are left out.", "known_error": "It usually reads low, and it failed its check on films. For about 55 bulk oxide glasses at room temperature, it gave a median 0.8 of the measured value, and 0.65 to 1.1 for eight in ten. About a quarter of those were measured as diffusivities, which we multiplied by our own heat capacities. For 19 oxide and nitride films the median was 0.8 too, but that range was 0.5 to 1.6, and it predicted the changes between one laboratory's films no better than assuming none. In–Zn and In–Ga–Zn oxides read 0.45 to 0.75, and no oxide of Hf or Zr could be checked. Other temperatures are nearly unchecked, and the cold values can be much lower still, as Si₃N₄'s was at 100 K.", "cautions": ["Some of these results are doubtful; see the notes after them."], "at_300_k_w_per_m_k": 0.725, "along_x_y_and_z_at_300_k_w_per_m_k": [0.737, 0.746, 0.693], "by_temperature_w_per_m_k": {"100 K": 0.387, "150 K": 0.514, "200 K": 0.608, "250 K": 0.676, "300 K": 0.725, "400 K": 0.788, "500 K": 0.823, "600 K": 0.844}, "notes_on_the_results": {"cautions": ["In this cell, some interpolated modes away from Γ are imaginary, and are left out."]}}, "dielectric_response": {"method": "Perturbation theory in r²SCAN+rVV10 by our DFT code, on a shifted 2×2×2 mesh, with the ions' part from the harmonic modes at Γ. One soft mode can dominate that part in a cell.", "known_error": "These weren't themselves checked against measurements. In 356 oxide cells both constants were a median 2% above those of a method in VASP, whose static constant erred by about 25% against measured oxides. That one was 1.6 to 1.8 times too high for five of nine films with much La or Zr, and only 0.4 to 0.6 of the four highest measured constants, those of Nb₂O₅, SrTa₂O₆, LaLuO₃ and a bismuth borate.", "electronic_dielectric_constant": 4.21, "static_dielectric_constant": 26.7, "mean_born_charges_e": {"Hf": 5.0, "La": 4.35, "O": -2.48, "Ta": 5.53}}, "run_times": ["r²SCAN+rVV10 relaxation, perturbation theory with a field and Allen–Feldman sums in our DFT code (96 atoms): 744 s on 16 vCPUs (AMD EPYC)."]}